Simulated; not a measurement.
{"formula": "SrAu2S2", "space_group": "I4_1/amd", "property": "effective masses", "method": {"name": "r²SCAN+rVV10 without spin–orbit coupling or phonons, as the bare bands' conductivity masses, averaged over each edge's carriers at 300 K", "program": "The DFT code and BoltzTraP2 26.3.1", "known_error": "In our tests against HSE06 with spin–orbit coupling, r²SCAN's mean masses were 8% off for the electrons of 12 semiconductors and 13% off for the holes of nine, which were mostly too light."}, "notes": ["A carrier's mass is the harmonic mean over directions.", "The distance to the next band is the least at one k-point, among the states within 0.1 eV of the edge.", "Spin–orbit coupling on its heavy atoms can change the masses markedly.", "Spin–orbit coupling splits a degenerate valence top, and can make the holes' density-of-states mass lighter.", "Coordinates of k are in the reciprocal axes of the conventional cell.", "The remaining notes are on the crystal's structure and ground state.", "The gap in r²SCAN+rVV10 is typically 20 to 30% too narrow, by our tests.", "With spin–orbit coupling a gap in r²SCAN+rVV10 is usually too narrow, so it needn't be nearer the real one than the gap without."], "caution": "Some of these results are doubtful; see the notes after them.", "values": {"electron_mass_mₑ": 0.45, "electron_masses_by_direction_mₑ": {"in the ab plane": 0.64, "along c": 0.28}, "electron_density_of_states_mass_mₑ": 0.79, "effective_density_of_conduction_states_at_300_K_per_cm3": 1.8e+19, "conduction_bottom_at": "zone-boundary point k = (0, 0, 1)", "distance_to_the_next_conduction_band_eV": 0.0, "hole_mass_mₑ": 0.63, "hole_masses_by_direction_mₑ": {"in the ab plane": 0.46, "along c": 2.2}, "hole_density_of_states_mass_mₑ": 1.2, "effective_density_of_valence_states_at_300_K_per_cm3": 3.4e+19, "valence_top_at": "Γ", "distance_to_the_next_valence_band_eV": 0.0}, "structure": {"origin_choice": 2, "cell": {"a": 6.139, "c": 12.59}, "sites": [["Sr", "4a", 0, 0.75, 0.125], ["Au", "8d", 0, 0, 0.5], ["S", "8e", 0, 0.25, 0.1123]], "relaxed_in": "r²SCAN+rVV10", "starting_structure": "a calculated one, made by putting other elements into a structure from the Materials Project or the Crystallography Open Database and relaxing it with the learned potential PET-OMat"}, "ground_state": {"method": "r²SCAN+rVV10", "program": "dft", "energy_above_hull_meV_per_atom": 6, "magnetic_order": "none"}, "notes_on_the_results": {"notes": ["Two bands meet at the conduction bottom.", "Two bands meet at the valence top.", "HSE06 puts the conduction bottom at Γ, so the electrons' masses may differ from these."]}, "run_times": {"this_property": ["r²SCAN+rVV10 single point with band energies (10 atoms, 36 k-points, bands at 30 k-points): 19 s on 4 vCPUs (AMD EPYC).", "r²SCAN+rVV10 single point with band energies, 5 runs (10 atoms, 36 k-points): from 10 s (bands at 180 k-points) to 13 s (bands at 320 k-points) on 16 vCPUs (AMD EPYC), summing to 55 s.", "BoltzTraP2, band interpolation and Boltzmann transport (10 atoms, 6 bands, 506 irreducible k-points): 15 s on 4 vCPUs (Intel Xeon).", "Together these used 17 vCPU-minutes."]}}